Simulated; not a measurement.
{"formula": "K4MgZnSn2", "space_group": "C2/m", "property": "band gap", "method": {"name": "HSE06, without phonons or spin–orbit coupling, but for the values that name the coupling", "program": "dft", "known_error": "In our tests on 27 semiconductors to which it gave under 1 eV, HSE06 missed the measured gap by 0.2 eV on average."}, "notes": ["HSE06's band edges were sought on its k-mesh, at points where the ground state's bands lie at or near their edges, and where its own levels pointed to a narrower gap. So a place that symmetry doesn't fix is usually taken from those bands, and is only rough.", "The change that spin–orbit coupling makes to the gap is from HSE06 made self-consistent with it.", "Coordinates of k are in the reciprocal axes of the conventional cell."], "values": {"band_gap_eV": 0.53, "gap_type": "indirect", "valence_top_at": "zone-boundary point k = (0, 1, 0)", "conduction_bottom_at": "near k = (0.08, 0, −0.02)", "least_direct_gap_eV": 0.88, "least_direct_gap_at": "near k = (0.17, 1, −0.01)", "band_gap_with_spin_orbit_eV": 0.54, "least_direct_gap_with_spin_orbit_eV": 0.89}, "structure": {"cell": {"a": 8.6, "b": 10.95, "c": 6.298, "beta": 91.7}, "sites": [["K", "8j", 0.1384, 0.329, 0.7468], ["Mg", "2a", 0, 0, 0], ["Zn", "2c", 0, 0, 0.5], ["Sn", "4i", 0.2527, 0, 0.7385]], "relaxed_in": "r²SCAN", "starting_structure": "a calculated one from the Open Quantum Materials Database"}, "ground_state": {"method": "r²SCAN", "program": "dft", "energy_above_hull_meV_per_atom": 0, "band_gap_eV": 0.39, "band_gap_with_spin_orbit_eV": 0.39, "magnetic_order": "none"}, "run_times": {"this_property": ["HSE06 single point with band energies, 2 runs (8 atoms): 12 s (16 k-points, bands at 2 k-points) and 37 s (64 k-points, bands at 3 k-points) on 16 vCPUs (Intel Xeon).", "HSE06+SOC single point with band energies (8 atoms, 16 k-points, bands at 2 k-points): 96 s on 16 vCPUs (Intel Xeon).", "Together these used 39 vCPU-minutes."]}}